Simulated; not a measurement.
{"formula": "Sr2CaNpN4", "space_group": "Fmm2", "property": "effective masses", "method": {"name": "r²SCAN without spin–orbit coupling or phonons, as the bare bands' conductivity masses, averaged over each edge's carriers at 300 K", "program": "The DFT code and BoltzTraP2 26.3.1"}, "notes": ["A carrier's mass is the harmonic mean over directions.", "The distance to the next band is the least at one k-point, among the states within 0.1 eV of the edge.", "The moments are held in their order, which a real crystal may have lost at 300 K. Another order, even of nearly the same energy, can halve or double a heavy mass.", "Values are capped at 50 mₑ. A heavier mass is only rough, and the interpolation's noise can make it far too light.", "In reality an actinide's 5f bands are much changed by spin–orbit coupling and by correlation, which are left out, so the figures for any edge that is made of them are only a rough guide.", "The remaining notes are on the crystal's structure and ground state.", "A partly filled 5f shell has several states in r²SCAN, and a calculation can end in one that is up to 0.1 eV per atom above the lowest, with another gap and another ranking of the magnetic orders.", "The ground state's moments on neptunium are the spins alone, without the orbital moments that spin–orbit coupling brings. The real moments on neptunium, and their order, may be quite different, or they may vanish.", "r²SCAN puts the filled 5f levels of neptunium too high and the empty ones too low, so the real gap may be much wider than r²SCAN's.", "With spin–orbit coupling a gap in r²SCAN is usually too narrow, so it needn't be nearer the real one than the gap without.", "r²SCAN can choose the wrong magnetic order, or give one to a crystal that really has none."], "caution": "Some of these results are doubtful; see the notes after them.", "values": {"electron_mass_mₑ": 4.1, "electron_masses_by_direction_mₑ": {"along a": 2.6, "along c": 2.9, "along b": "over 50"}, "electron_density_of_states_mass_mₑ": 9.8, "effective_density_of_conduction_states_at_300_K_per_cm3": 7.7e+20, "distance_to_the_next_conduction_band_of_its_spin_eV": 0.06, "hole_mass_mₑ": "over 50", "hole_masses_by_direction_mₑ": {"along b": "over 50", "along c": "over 50", "along a": "over 50"}, "hole_density_of_states_mass_mₑ": 29, "effective_density_of_valence_states_at_300_K_per_cm3": 3.9e+21, "distance_to_the_next_valence_band_of_its_spin_eV": 0.04}, "structure": {"cell": {"a": 6.992, "b": 10.733, "c": 6.991}, "sites": [["Sr", "8b", 0.25, 0.25, 0], ["Ca", "4a", 0, 0, 0.2497], ["Np", "4a", 0, 0, 0.747], ["N", "8c", 0, 0.1826, 0.7502], ["N", "8d", 0.2447, 0, 0.5048]], "relaxed_in": "r²SCAN", "starting_structure": "a calculated one, made by putting other elements into a structure from the Materials Project or the Crystallography Open Database and relaxing it with the learned potential PET-OMat"}, "ground_state": {"method": "r²SCAN", "program": "dft", "energy_above_hull_meV_per_atom": 36, "magnetic_order": "antiferromagnetic"}, "notes_on_the_results": {"notes": ["Electrons: 2.63 mₑ along a, 2.87 along c and 660 along b, with a harmonic mean of 4.11. Their density-of-states mass, with all bands and valleys, is 9.76 mₑ. At the edge's own wavevector, the next band of its spin lies 0.28 eV higher. Among the states within 0.1 eV of the edge, that vertical distance falls to about 0.06 eV.", "Holes: 56 mₑ along b, 170 along c and 210 along a, with a harmonic mean of 100. Their density-of-states mass, with all bands and valleys, is 28.8 mₑ. At the edge's own wavevector, the next band of its spin lies 0.10 eV lower. Among the states within 0.1 eV of the edge, that vertical distance falls to about 0.04 eV.", "The gap of these bands, 1.41 eV, is well under HSE06's, 2.44, so their edges may be other states than the real ones, or have other shapes.", "The magnetic cell is twice as large as the crystal's primitive cell. That folds the bands, so the next band can be the same one, brought from another wavevector."], "on_the_method": {"known_error": "We have no test on magnets or on bands as narrow as its electrons' and holes', whose masses depend strongly on the functional, and whose real carriers often hop as small polarons."}}, "run_times": {"this_property": ["r²SCAN single point with band energies, 6 runs (16 atoms, 144 k-points, spin-polarised): from 37 s (bands at 10 k-points) to 3.3 min (bands at 320 k-points) on 16 vCPUs (Intel Xeon), summing to 13 min.", "BoltzTraP2, band interpolation and Boltzmann transport (16 atoms, 20 bands, 534 irreducible k-points): 29 s on 4 vCPUs (AMD EPYC).", "Together these used 3.5 vCPU-hours."]}}